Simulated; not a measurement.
{"formula": "K2YPuS4", "space_group": "P2/m", "property": "refractive index and optical absorption", "method": {"name": "r²SCAN+rVV10 by independent particles, moved to HSE06's gap, without excitons, local fields, phonons or spin–orbit coupling", "program": "dft", "known_error": "We have no test on magnets, and in our tests on 54 other crystals with direct gaps over 1.2 eV, it missed the refractive index measured below the gap by 3% on average."}, "notes": ["Spin–orbit coupling, which is left out, splits a partly filled f shell, and may change the gap and this spectrum markedly.", "The onsets share the error of HSE06's gap. We have no test on such magnets, and in our tests on four magnetic dioxides of actinides HSE06 missed the measured gap by 0.3 eV on average.", "Coordinates of k are in the reciprocal axes of the conventional cell.", "The remaining notes are on the crystal's structure and ground state.", "A partly filled 5f shell has several states in r²SCAN, and a calculation can end in one that is up to 0.1 eV per atom above the lowest, with another gap and another ranking of the magnetic orders.", "r²SCAN puts the filled 5f levels of plutonium too high and the empty ones too low, so the real gap may be much wider than r²SCAN's.", "r²SCAN+rVV10 can choose the wrong magnetic order, or give one to a crystal that really has none."], "caution": "Some of these results are doubtful; see the notes after them.", "values": {"refractive_index_at_long_wavelengths": 2.17, "electronic_permittivity": 4.71, "refractive_index_at_589_nm": 2.33, "refractive_index_at_589_nm_by_polarisation": {"nearly perpendicular to the ab plane": 2.13, "at 4° from a": 2.39, "along b": 2.44}, "birefringence_at_long_wavelengths": 0.188, "birefringence_at_589_nm": 0.307, "abbe_number": null, "onset_of_direct_absorption_at_1_per_μm_eV": 2.32, "onset_above_band_gap_eV": 0.26, "onset_of_direct_absorption_at_10_per_μm_eV": 3.56, "direct_absorption_at_589_nm_per_μm": 0.13, "efficiency_of_an_ideal_solar_cell_0.5_μm_thick_by_direct_absorption_percent": 14.6}, "structure": {"cell": {"a": 7.053, "b": 4.094, "c": 7.621, "beta": 108}, "sites": [["K", "1a", 0, 0, 0], ["K", "1e", 0.5, 0.5, 0], ["Y", "1f", 0, 0.5, 0.5], ["Pu", "1g", 0.5, 0, 0.5], ["S", "2m", 0.2306, 0, 0.7047], ["S", "2n", 0.2602, 0.5, 0.2942]], "relaxed_in": "r²SCAN+rVV10", "starting_structure": "a calculated one from the Alexandria database"}, "ground_state": {"method": "r²SCAN+rVV10", "program": "dft", "energy_above_hull_meV_per_atom": 2, "magnetic_order": "ferromagnetic", "kind_of_order_is_decided_in_this_method": false}, "notes_on_the_results": {"notes": ["Every transition is moved up by 1.25 eV, which makes the least direct gap 2.07 eV, as in HSE06. That is also its band gap, to within 0.02 eV.", "The transition across r²SCAN+rVV10's least direct gap, at the zone-boundary point k = (0, 0.5, 0.5), is forbidden or nearly so: its Kane energy 2|p|²/m is under 0.01 eV. No transition at that point up to 3.0 eV higher has a mean Kane energy of 1 eV.", "Some polarisation reaches 1 per μm at 2.29 eV, and at 2.57 eV all of them do, a spread of 0.28 eV. The first polarisation lies along b and the last perpendicular to the ab plane, 90° apart.", "Up to 9 eV, the mean ε₂, smoothed by 0.1 eV, has peaks of 1.6 at 3.8 eV and 4.7 at 5.7 eV.", "Light of 589 nm lies above the direct gap, so the index there is the real part of a complex one, which we haven't tested and which can change fast with the wavelength. The mean index rises by 0.1531 from 656 to 486 nm, for an Abbe number of 8.7, which doesn't count, since the crystal absorbs at or near those wavelengths.", "Sunlight (AM1.5G) offers 13.2 mA/cm² above the band gap of 2.06 eV, of which a film 500 nm thick on a mirror, with no reflection at its front, absorbs 9.0. With only the radiative loss of a perfect absorber with that gap, a film's efficiency would be 14.6%. That is as uncertain as the absorption near the edge.", "The shift exceeds the gap that it corrects, so the strength of the absorption near the edge is uncertain. Where that absorption is strong, the index is uncertain too, even at long wavelengths. In a magnet one shift for all transitions is crude, and those within an ion's own shell, which colour many such crystals, are missing. With Pu, spin–orbit coupling could lower the edge by anything from almost nothing to about 1.2 eV, and no value from this spectrum is corrected for that. If p, d or f levels of Pu form a band edge, spin–orbit coupling mixes them, which can brighten a weak or forbidden transition, though not one that parity forbids, and can shrink the spread between polarisations. r²SCAN+rVV10 misplaces the f levels of Pu, so the transitions from or to them are unreliable.", "The remaining notes are on the crystal's structure and ground state.", "The ground state's moments on plutonium are the spins alone, without the orbital moments that spin–orbit coupling brings. The real moments on plutonium, and their order, may be quite different, or they may vanish.", "The magnetic order is undecided, since the lowest states are too close to rank with confidence."]}, "run_times": {"this_property": ["HSE06 single point with band energies, 2 runs (8 atoms, 45 k-points, bands at 9 k-points, spin-polarised): 3.1 to 3.3 min each on 16 vCPUs (Intel Xeon).", "PBEsol+U single point, 2 runs (8 atoms, 12 k-points, spin-polarised): 3 to 5 s each on 4 vCPUs (AMD EPYC).", "PBEsol+U search for the lowest filling of the orbitals (8 atoms, 12 k-points, spin-polarised, light settings): 24 s on 4 vCPUs (Intel Xeon).", "r²SCAN+rVV10 single point with independent-particle optics, 2 runs (8 atoms, 200 k-points, spin-polarised): 26 s (1 k-point for the optics, 30 empty bands) and 4.2 min (56 empty bands, k·p interpolation between the k-points) on 16 vCPUs.", "Together these used 3.0 vCPU-hours."]}}